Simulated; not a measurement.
{"formula": "Mn2HfGe4O12", "space_group": "P4/nbm", "property": "altermagnetism and spin splitting", "method": {"name": "r²SCAN+U (U = 1.7 eV on Mn)", "program": "dft", "known_error": "Its classing of a given order agreed with a second analysis for all 137 antiferromagnets in our tests, and r²SCAN overstated the largest splitting by 40% in the one metal that we set against photoemission (Yang et al., arXiv:2405.12575)."}, "notes": ["In the calculated order, spins are opposed in all of the Mn–Mn pairs at 4.83 Å and in none at 4.86 Å. The real crystal's pattern can be another.", "The remaining notes are on the crystal's structure and ground state.", "In our tests on oxides of divalent Mn or Ni, the gap in r²SCAN with a U was mostly too narrow, by up to 1.8 eV.", "r²SCAN+U can choose the wrong magnetic order, or give one to a crystal that really has none."], "values": {"is_altermagnet": true, "largest_spin_moment_within_a_sphere_μB": 4.22, "wave_type": "d", "mean_splitting_in_the_top_1_eV_of_filled_states_eV": 0.008, "mean_splitting_in_the_bottom_1_eV_of_empty_states_eV": 0.017, "largest_splitting_in_those_filled_states_eV": 0.041, "is_clearly_below_other_sorts_of_order": true, "best_other_order_less_best_altermagnet_meV_per_magnetic_atom": 0.5}, "structure": {"origin_choice": 2, "cell": {"a": 9.665, "c": 4.861}, "sites": [["Mn", "4e", 0, 0, 0], ["Hf", "2a", 0.25, 0.25, 0], ["Ge", "8l", 0.5156, 0.25, 0.5], ["O", "8m", 0.126, 0.874, 0.337], ["O", "16n", 0.074, 0.1687, 0.2365]], "relaxed_in": "r²SCAN+U (U = 1.7 eV on Mn)", "starting_structure": "a guess, made by putting other elements into another crystal's structure, and relaxing or resizing it with learned potentials"}, "ground_state": {"method": "r²SCAN+U", "program": "dft", "energy_above_hull_meV_per_atom": 0, "magnetic_order": "antiferromagnetic"}, "notes_on_the_results": {"notes": ["It is an altermagnet, of d-wave type. No translation or inversion takes one spin's atoms to the other's, but a fourfold rotation does. So the two spins' bands are split, with a sign that changes across two surfaces through Γ. Of the orders that were searched, the best that isn't an altermagnet lies 0.5 meV per Mn higher. That compares the best order of each sort on the structure and k-points of the search's rougher runs, and so leaves out what each gains by relaxing. An order that alternates from cell to cell is no altermagnet. For each of the 5 distinct ways to double the cell, the one that is most like this order was also run, with no atom moved from this order's own relaxed structure. The lowest of those, which alternates across the (100) planes, lies 0.7 meV per Mn higher. The energy that is given for the best other order counts the lowest of the doubled cells too.", "The splittings leave out spin–orbit coupling, and are between each band and the same band of the other spin at its k-point. A mean splitting is over a mesh of 251 k-points that is skewed to keep off the planes where symmetry allows no splitting. The largest splitting found in the top 1 eV of the filled states is 0.041 eV, between −0.09 and −0.05 eV from the valence top, at a point near k = (0.28, 0.28, 0.47). Bands are paired in order of energy, which understates a splitting where they cross. Here k is in the reciprocal axes of the conventional cell."]}, "run_times": {"this_property": ["r²SCAN+U single point with band energies (38 atoms, 80 k-points, bands at 125 k-points, spin-polarised): 2.0 min on 16 vCPUs (Intel Xeon).", "r²SCAN+U single point, 6 runs (spin-polarised): from 37 s (38 atoms, 64 k-points) to 2.5 min (76 atoms, 32 k-points) on 16 vCPUs, summing to 7.6 min.", "Together these used 2.6 vCPU-hours."]}}